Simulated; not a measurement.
{"formula": "C14H14ClNO6", "space_group": "P-1", "property": "spin–orbit splittings at the band edges", "method": {"name": "r²SCAN with spin–orbit coupling", "program": "dft", "known_error": "In our tests on 11 semiconductors with no atom heavier than tellurium, r²SCAN's split-off energies were typically 5% under the measured ones (in Carrier and Wei, arXiv:cond-mat/0403409), while its gaps are usually too narrow, and its spin splittings have had only one test against measurement (Sakano et al., arXiv:1205.3005)."}, "notes": ["The bands, and so the gap, were made self-consistent with spin–orbit coupling, with no atom moved.", "The crystal has an inversion, which with time reversal keeps every level twofold, so no band's spins are split.", "Coordinates of k are in the reciprocal axes of the conventional cell.", "The remaining notes are on the crystal's structure and ground state.", "In a crystal of molecules, the gap in r²SCAN+rVV10 was typically 35 to 45% narrower than by G₀W₀ in our tests."], "structure": {"cell": {"a": 5.487, "b": 8.973, "c": 14.724, "alpha": 74.04, "beta": 82.18, "gamma": 72.84}, "sites": [["C", "2i", 0.0287, 0.2595, 0.2363], ["C", "2i", 0.0832, 0.6637, 0.0882], ["C", "2i", 0.1899, 0.1728, 0.0308], ["C", "2i", 0.1991, 0.8089, 0.4432], ["C", "2i", 0.2405, 0.0209, 0.1097], ["C", "2i", 0.2737, 0.1363, 0.249], ["C", "2i", 0.2886, 0.8354, 0.5196], ["C", "2i", 0.2986, 0.3382, 0.5123], ["C", "2i", 0.3393, 0.6188, 0.8519], ["C", "2i", 0.3604, 0.7079, 0.3909], ["C", "2i", 0.3726, 0.0331, 0.1892], ["C", "2i", 0.3867, 0.3663, 0.588], ["C", "2i", 0.4375, 0.1249, 0.3236], ["C", "2i", 0.4577, 0.2385, 0.4577], ["H", "2i", 0.0029, 0.8644, 0.4246], ["H", "2i", 0.0644, 0.3338, 0.8542], ["H", "2i", 0.0611, 0.9904, 0.135], ["H", "2i", 0.1076, 0.5585, 0.0608], ["H", "2i", 0.1015, 0.393, 0.4946], ["H", "2i", 0.1619, 0.9104, 0.5618], ["H", "2i", 0.1697, 0.3004, 0.3651], ["H", "2i", 0.2633, 0.6633, 0.1111], ["H", "2i", 0.2637, 0.445, 0.6296], ["H", "2i", 0.2942, 0.5055, 0.8871], ["H", "2i", 0.3324, 0.0481, 0.742], ["H", "2i", 0.3661, 0.9236, 0.0804], ["H", "2i", 0.4343, 0.6558, 0.8987], ["H", "2i", 0.4558, 0.6063, 0.787], ["O", "2i", 0.0166, 0.8084, 0.0135], ["O", "2i", 0.052, 0.6365, 0.7191], ["O", "2i", 0.1064, 0.7461, 0.831], ["O", "2i", 0.3245, 0.2646, 0.0087], ["O", "2i", 0.3445, 0.9742, 0.6682], ["O", "2i", 0.3996, 0.0667, 0.8007], ["N", "2i", 0.3459, 0.2234, 0.382], ["Cl", "2i", 0.2384, 0.6703, 0.299]], "relaxed_in": "r²SCAN+rVV10", "starting_structure": "a measured one from the Crystallography Open Database"}, "values": {"r²SCAN_gap_without_the_coupling_eV": 3.06, "r²SCAN_gap_with_the_coupling_eV": 3.05, "valence_top_at": "zone-boundary point k = (0.5, 0, 0.5)", "conduction_bottom_at": "zone-boundary point k = (0.5, 0.5, 0.5)", "valence_spin_splitting_meV": 0, "valence_spin_splitting_coefficient_α_eV_Å": 0, "conduction_spin_splitting_meV": 0, "conduction_spin_splitting_coefficient_α_eV_Å": 0}, "ground_state": {"method": "r²SCAN+rVV10", "program": "dft", "energy_above_hull_meV_per_atom": 237, "magnetic_order": "none"}, "notes_on_the_results": {"notes": ["Without the coupling, neither edge is a threefold level that lies clear of the other bands, so no split-off energy is given.", "The remaining notes are on the crystal's structure and ground state.", "Its volume ends 5% smaller than in the measured structure from which it began. The calculation leaves out thermal and zero-point expansion."]}, "run_times": {"this_property": ["r²SCAN single point, 2 runs (72 atoms): 14 s (24 k-points) and 52 s (64 k-points) on 16 vCPUs.", "r²SCAN single point with band energies, 2 runs (72 atoms, 24 k-points): 20 s (bands at 14 k-points) and 50 s (bands at 52 k-points) on 16 vCPUs (Intel Xeon).", "r²SCAN+SOC single point with band energies (72 atoms, 24 k-points, with a search for the band edges over many further k-points): 60 s on 16 vCPUs (Intel Xeon).", "Together these used 52 vCPU-minutes."]}}